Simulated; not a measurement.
{"property": "how strain changes a hop's barrier", "host": "silicon", "formula": "Si", "defect": "Bi on a site of Si paired with a vacancy of Si", "symbol": "Bi_Si–v_Si", "method": "Plane-wave PAW DFT, in a supercell of 256 sites with one k-point away from Γ, Gaussian smearing of 0.01 eV and no symmetry, at 0 K and without vibrations, dispersion or spin–orbit coupling. The starts are the lowest form and the highest saddle of the lowest path for long-range travel that a search with elastic bands had found in r²SCAN, without strain and with an older build. That path keeps the vacancy within 4.6 Å of the guest. r²SCAN relaxed the atoms to 0.005 eV/Å without strain, and to 0.01 at each strain of the series. The saddle, to twice those forces, came from a minimum-mode search that tested its curvature and order once but not its ends, and was mostly followed by relaxations across that mode and our own Newton steps along it. HSE06 and PBEsol each moved the atoms again, without strain. Each method has its own lattice and elastic constants, and its cutoff's middle is 450 eV in r²SCAN, 390 eV in HSE06 and 390 eV in PBEsol. Each relaxed cell was searched for lower electronic states, with an open shell's net spin held. A strained one starts from the unstrained structure and magnetic order, so another form may come lower under strain. Dipoles come from the stress less the perfect supercell's, averaged over the defect's own symmetry. Charged formation energies have Kumagai and Oba's correction, with r²SCAN's static permittivity and its slope in the strain. Their dipoles take the band edge's own slope, in place of the program's estimated offset. A barrier is a plain difference of energies.", "known_error": "This kind missed its check against measurements. The main methods missed five measured migration volumes, all small, by 93% of their mean size on average. Only one was in a host with a gap, germanium, where r²SCAN has the right sign but over twice the size. No saddle's anisotropy was checked. A migration volume can depend on the supercell's size, mostly in oxides and Ge. In r²SCAN a larger supercell changed 13 of 77 migration volumes by over 10% and 0.5 Å³, with a median of 19% among those. Ten of them were among the 32 in oxides, and two among the five in Ge.", "definitions": "Strain and stress are positive in tension. The conventional cell's a lies along x and its b in the plane of x and y, and tensors are listed as xx, yy, zz, yz, xz and xy. The elastic dipole is minus the formation energy's slope in the strain, with the atoms' chemical potentials fixed. The relaxation volume is that energy's slope in the pressure, where 1 Å³ is 6.24 meV/GPa. It's the crystal's change of volume at a fixed number of sites. An atom's listed neighbours are only its nearest, and may leave out bonds that are over about a tenth longer. So these volumes and the series leave out the new site that a vacancy's atom may take elsewhere, which its formation volume and enthalpy would include. A charged defect's values depend on where its electrons go, and have the Fermi level tied to the valence band's top unless they name the conduction band. Where a strain splits either edge, dipoles and slopes take its mean. The barrier is the saddle's energy over the lowest form's, which needn't lie beside it, and leaves out the defect's formation. The migration dipole is the saddle's less the mean over the lowest form's orientations, and a positive migration volume means that pressure raises the barrier. Under biaxial strain the crystal is a film on the named plane with a free face, and under uniaxial stress a bar along the named direction with free sides, both by linear elasticity. Slopes are for the printed orientation under each equivalent plane or direction. The series takes at each sign the one that lowers the energy most, as if the defect could turn, and does so for the form and the saddle separately, so it gives the easiest copy of this hop, which needn't be enough for long-range travel. The barrier's slopes hold only while a strain splits the lowest form's orientations by less than kT.", "notes": ["By the search, a change of spin on the way could lower the barrier.", "This charge needn't be the stable one at a given Fermi level."], "host_crystal": {"space_group": "Fd-3m", "a_b_c_Å": {"r²SCAN": [5.444, 5.444, 5.444], "HSE06": [5.439, 5.439, 5.439], "PBEsol": [5.432, 5.432, 5.432]}, "volume_per_atom_Å3": {"r²SCAN": 20.17, "HSE06": 20.11, "PBEsol": 20.04}, "bulk_modulus_GPa": {"r²SCAN": 97, "HSE06": 98, "PBEsol": 94}, "elastic_constants_in_r²SCAN_GPa": {"C11": 168, "C12": 61, "C44": 81}, "band_gap_eV": {"r²SCAN": 0.77, "HSE06": 1.14, "PBEsol": 0.47}, "gap_under_pressure_meV_per_GPa": {"r²SCAN": -17.7, "HSE06": -17.8, "PBEsol": -18.8}}, "lowest_form": {"charge": -1, "net_spin_μB": 2, "structure_in_r²SCAN": {"point_group_within_0.04_Å": "3m", "in_words": "One Bi has 3 Si at 2.72 Å, and lies 0.64 Å from a site of Si, which in the perfect crystal has 4 neighbours at a mean 2.36 Å. A site of Si, which in the perfect crystal has 4 neighbours at a mean 2.36 Å, is empty, with 1 Bi at 1.72 Å and 3 Si at 2.26 Å from its middle. The largest moments, in μB, are 0.30 on Si, 0.30 on Si and 0.30 on Si.", "nearest_atoms_Å": ["Bi -0.50 -0.49 -0.50", "Si 1.81 -0.79 1.81", "Si -0.79 1.81 1.81", "Si 1.81 1.81 -0.79", "Si -2.27 0.55 -2.27", "Si 0.55 -2.27 -2.27", "Si -2.27 -2.27 0.55"]}, "Bader_charges_and_volumes_in_r²SCAN": "Bi +0.20 e and 29.4 Å³", "elastic_dipole_eV": {"r²SCAN": [-0.7, -0.7, -0.7, -0.1, -0.1, -0.1], "HSE06": [-1.2, -1.2, -1.2, 0.4, 0.4, 0.4], "PBEsol": [-3.1, -3.1, -3.1, -0.2, -0.2, -0.2]}, "relaxation_volume_Å3": {"r²SCAN": -1.1, "HSE06": -2.0, "PBEsol": -5.2}, "relaxation_volume_with_the_Fermi_level_at_the_conduction_band_Å3": {"r²SCAN": 1.7, "HSE06": 0.9, "PBEsol": -2.2}}, "saddle": {"charge": -1, "net_spin_μB": 2, "structure_in_r²SCAN": {"point_group_within_0.04_Å": "1", "in_words": "One Bi has 4 Si at 2.62 to 2.67 Å, and lies on a site of Si, which in the perfect crystal has 4 neighbours at a mean 2.36 Å. A site of Si, which in the perfect crystal has 4 neighbours at a mean 2.36 Å, is empty, with 1 Si at 1.30 Å and 3 Si at 2.10 to 2.12 Å from its middle. The host's other largest moves are Si by 1.06 Å, Si by 0.52 Å and Si by 0.31 Å. The largest moments, in μB, are 0.22 on Si, 0.18 on Si, 0.16 on Si and 0.11 on Si.", "nearest_atoms_Å": ["Bi -2.00 0.71 0.65", "Si 1.33 0.08 -1.45", "Si 3.15 0.64 0.49", "Si 0.77 -1.98 0.49", "Si 3.14 -1.93 -1.95", "Si -0.52 -0.87 2.13", "Si -3.55 -0.86 -0.79", "Si -3.57 2.15 2.20", "Si -0.28 2.01 -0.93"]}, "Bader_charges_and_volumes_in_r²SCAN": "Bi -0.19 e and 31.1 Å³", "elastic_dipole_eV": {"r²SCAN": [-8.7, -3.1, -9.0, 5.1, -1.9, 4.6], "HSE06": [-8.9, -6.3, -7.0, 6.1, -4.2, 1.8], "PBEsol": [-11.2, -4.5, -11.8, 3.3, -1.2, 3.7]}, "relaxation_volume_Å3": {"r²SCAN": -11.4, "HSE06": -12.1, "PBEsol": -15.7}, "relaxation_volume_with_the_Fermi_level_at_the_conduction_band_Å3": {"r²SCAN": -8.6, "HSE06": -9.2, "PBEsol": -12.7}}, "hop": {"largest_moves_between_its_ends": "Si by (1.1, -1.4, -1.1) Å and Si by (1.1, -1.2, 1.2) Å", "barrier_eV": {"r²SCAN": 1.98, "HSE06": 1.95, "PBEsol": 1.53}, "migration_dipole_eV": {"r²SCAN": [-8.0, -2.4, -8.3, 5.1, -1.9, 4.6], "HSE06": [-7.7, -5.1, -5.8, 6.1, -4.2, 1.8], "PBEsol": [-8.1, -1.5, -8.7, 3.3, -1.2, 3.7]}, "migration_volume_Å3": {"r²SCAN": -10.3, "HSE06": -10.1, "PBEsol": -10.4}, "slopes_of_the_barrier": {"meV_per_%_of_biaxial_strain": {"(0 0 1)": {"r²SCAN": 43, "HSE06": 85, "PBEsol": 27}, "(0 1 0)": {"r²SCAN": 146, "HSE06": 96, "PBEsol": 157}, "(1 0 0)": {"r²SCAN": 48, "HSE06": 52, "PBEsol": 37}}, "meV_per_%_of_strain_under_uniaxial_stress": {"[1 1 0]": {"r²SCAN": -29, "HSE06": 20, "PBEsol": -27}, "[1 -1 0]": {"r²SCAN": 69, "HSE06": 59, "PBEsol": 52}, "[1 0 -1]": {"r²SCAN": 48, "HSE06": 0, "PBEsol": 59}, "[0 1 1]": {"r²SCAN": -31, "HSE06": -41, "PBEsol": -18}, "[1 0 1]": {"r²SCAN": 89, "HSE06": 90, "PBEsol": 86}, "[0 1 -1]": {"r²SCAN": 77, "HSE06": 90, "PBEsol": 53}}}, "classical_rates_with_an_assumed_prefactor_of_1e13_per_s": {"at_400_°C": {"log10_of_hops_per_s": {"r²SCAN": -1.8, "HSE06": -1.6, "PBEsol": 1.5}, "factor_at_1_GPa_of_pressure": {"r²SCAN": 3.0, "HSE06": 3.0, "PBEsol": 3.1}, "range_of_the_methods_in_decades": 3.3}, "at_1000_°C": {"log10_of_hops_per_s": {"r²SCAN": 5.2, "HSE06": 5.3, "PBEsol": 6.9}, "factor_at_1_GPa_of_pressure": {"r²SCAN": 1.8, "HSE06": 1.8, "PBEsol": 1.8}, "range_of_the_methods_in_decades": 1.8}}}, "agreement_of_the_methods": "Each of the defect's volumes and slopes has 3 methods. Of the 14 that aren't close to zero, they differ on the sign of 2 (the volume of the lowest form at the conduction band and the uniaxial slope for the barrier on [1 1 0]), and their range is a median 40% of the largest size.", "series_in_r²SCAN": {"hydrostatic_pressure": {"volume_change_%": [-1.5, 0.0, 1.5], "pressure_GPa": [1.5, 0.0, -1.4], "lowest_form": {"mean_distance_from_Bi_to_its_3_nearest_Si_Å": [2.71, 2.721, 2.729], "mean_distance_from_an_empty_site_of_Si_to_its_neighbours_Å": [2.087, 2.125, 2.163]}, "saddle": {"mean_distance_from_Bi_to_its_4_nearest_Si_Å": [2.627, 2.638, 2.647], "mean_distance_from_an_empty_site_of_Si_to_its_neighbours_Å": [1.885, 1.909, 1.932]}, "barrier_eV": [1.88, 1.977, 2.062]}, "biaxial_strain_on_(0 0 1)_unless_another_is_named": {"strain_%": [-2.0, -1.0, 0.0, 1.0, 2.0], "stress_GPa": [-3.91, -1.9, 0.0, 1.78, 3.46], "volume_change_per_unit_strain": 1.27, "lowest_form": {"mean_distance_from_Bi_to_its_3_nearest_Si_Å": [2.714, 2.718, 2.721, 2.732, 2.74], "mean_distance_from_an_empty_site_of_Si_to_its_neighbours_Å": [2.053, 2.089, 2.125, 2.157, 2.188]}, "saddle": {"plane": ["(0 1 0)", "(0 1 0)", null, "(0 0 1)", "(0 0 1)"], "mean_distance_from_Bi_to_its_4_nearest_Si_Å": [2.626, 2.633, 2.638, 2.651, 2.664], "mean_distance_from_an_empty_site_of_Si_to_its_neighbours_Å": [1.866, 1.883, 1.909, 1.927, 1.947]}, "barrier_eV": [1.737, 1.848, 1.977, 2.027, 2.079]}, "uniaxial_stress_along_[1 1 0]_unless_another_is_named": {"strain_%": [-1.0, 0.0, 1.0], "stress_GPa": [-1.76, 0.0, 1.69], "volume_change_per_unit_strain": 0.59, "lowest_form": {"direction": ["[1 1 0]", null, "[1 -1 0]"], "mean_distance_from_Bi_to_its_3_nearest_Si_Å": [2.736, 2.721, 2.735], "mean_distance_from_an_empty_site_of_Si_to_its_neighbours_Å": [2.112, 2.125, 2.145]}, "saddle": {"direction": ["[1 0 1]", null, "[0 1 1]"], "mean_distance_from_Bi_to_its_4_nearest_Si_Å": [2.637, 2.638, 2.641], "mean_distance_from_an_empty_site_of_Si_to_its_neighbours_Å": [1.904, 1.909, 1.926]}, "barrier_eV": [1.901, 1.977, 1.936]}}, "run_times": ["r²SCAN relaxation and search for lower states of the perfect supercell, in the DFT code (256 atoms): 158 s on 16 vCPUs (AMD EPYC).", "r²SCAN relaxation and search for lower states, in the DFT code (255 atoms): 745 s on 16 vCPUs (AMD EPYC).", "r²SCAN relaxations and searches for lower states under strain of the perfect supercell, in the DFT code, 7 runs (256 atoms): 170 to 340 s each on 16 vCPUs (AMD EPYC).", "r²SCAN relaxations and searches for lower states under strain, in the DFT code (255 atoms): 3,191 s on 16 vCPUs (Intel Xeon).", "r²SCAN saddle search and search for lower states, in the DFT code (255 atoms): 3,490 s on 16 vCPUs (AMD EPYC).", "r²SCAN saddle searches and searches for lower states under strain, in the DFT code (255 atoms): 10,050 s on 16 vCPUs (Intel Xeon).", "HSE06 relaxation and search for lower states of the perfect supercell, in the DFT code (256 atoms): 30 s on one H200.", "HSE06 relaxation and search for lower states, in the DFT code (255 atoms): 42 s on one H200.", "HSE06 saddle search and search for lower states, in the DFT code (255 atoms): 358 s on one H200.", "PBEsol relaxation and search for lower states of the perfect supercell, in the DFT code (256 atoms): 60 s on 16 vCPUs (AMD EPYC).", "PBEsol relaxation and search for lower states, in the DFT code (255 atoms): 330 s on 16 vCPUs (Intel Xeon).", "PBEsol saddle search and search for lower states, in the DFT code (255 atoms): 428 s on 16 vCPUs (AMD EPYC)."]}